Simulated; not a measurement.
{"formula": "RbCuO2", "space_group": "Cmcm", "property": "elastic stiffness", "method": {"name": "r²SCAN, from the stresses under strains of about 1% with the atoms relaxed, at 0 K", "program": "dft", "known_error": "In our tests of r²SCAN on semiconductors and insulators without moments, the bulk modulus was typically 6% from the measured one (167 crystals), and the shear modulus 4%, mostly too high (57)."}, "notes": ["The constants are the independent ones, in Voigt's notation, with x along a and y in the plane of a and b.", "The first three moduli are a polycrystal's, as Hill's means of Reuss's and Voigt's bounds, and they give the sound speeds and the Debye temperature. The hydrostatic bulk modulus is a single crystal's, in the limit of zero pressure. The minimum conductivity is Cahill's estimate of what vibrations alone would carry in the same solid fully disordered, at high temperature, and isn't the crystal's.", "An elastically stable crystal can still have unstable vibrations.", "The remaining notes are on the crystal's structure and ground state.", "In our tests on oxides and fluorides of Cu or Ag that is beyond divalent, the gap in r²SCAN was typically 45 to 65% narrower than HSE06's, which may itself be too wide."], "caution": "Some of these results are doubtful; see the notes after them.", "structure": {"cell": {"a": 4.84, "b": 11.878, "c": 5.407}, "sites": [["Rb", "4c", 0, 0.1915, 0.25], ["Cu", "4c", 0, 0.498, 0.25], ["O", "8f", 0, 0.3976, -0.0038]], "relaxed_in": "r²SCAN", "starting_structure": "a measured one from the Crystallography Open Database"}, "values": {"bulk_modulus_GPa": 37.8, "shear_modulus_GPa": 16.1, "young_modulus_GPa": 42.3, "poisson_ratio": 0.31, "elastically_stable": true, "elastic_constants_GPa": {"C11": 30.2, "C12": 28.8, "C13": 15.6, "C22": 70.0, "C23": 23.9, "C33": 183, "C44": 17.8, "C55": 7.8, "C66": 8.4}, "density_g_per_cm3": 3.87, "hydrostatic_bulk_modulus_GPa": 29.0, "bulk_modulus_bounds_GPa": [29.0, 46.6], "shear_modulus_bounds_GPa": [11.1, 21.1], "universal_anisotropy_index": 5.1, "bulk_over_shear_modulus": 2.35, "young_moduli_along_x_y_z_GPa": [18.2, 42.1, 173], "linear_compressibilities_along_x_y_z_per_TPa": [31.2, 0.51, 2.74], "longitudinal_sound_speed_km_per_s": 3.91, "transverse_sound_speed_km_per_s": 2.04, "mean_sound_speed_km_per_s": 2.28, "debye_temperature_K": 253, "minimum_lattice_thermal_conductivity_W_per_m_K": 0.62}, "ground_state": {"method": "r²SCAN", "program": "dft", "energy_above_hull_meV_per_atom": 0, "magnetic_order": "none"}, "notes_on_the_results": {"notes": ["The crystal is so anisotropic that its polycrystal's moduli are only a rough guide."]}, "run_times": {"this_property": ["r²SCAN relaxation in a fixed cell for the elastic constants, 6 runs (8 atoms, 120 k-points): from 5 s to 11 s (both of those: 3 steps) on 16 vCPUs (AMD EPYC), summing to 44 s.", "r²SCAN relaxation in a fixed cell for the elastic constants (8 atoms, 120 k-points, 1 step): 8 s on 4 vCPUs (AMD EPYC).", "Together these used 12 vCPU-minutes."]}}